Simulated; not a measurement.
{"subject": "Segregation of Zr to the coincidence interface of Ru(0001) with Al-terminated α-Al2O3(0001)", "series": ["Guests at the coincidence interface of Ru(0001) with Al-terminated α-Al2O3(0001), in which the guest changes", "Zr at the interfaces of Ru (hcp), in which the other material or the faces that meet changes"], "method": "Plane-wave PAW r²SCAN, at a cutoff of 540 eV, with no spin–orbit coupling, zero-point energy or entropy. The periodic cell has 164 sites and one guest for every 0.76 nm² of the interface, 9.4 Å from its images. Its size is fixed, and its second interface, whose atoms are held, is 14.9 Å away across the Ru. The learned potential PET-MAD proposed forms at the interface from 19 starts. r²SCAN relaxed 4 of those forms, mostly the likeliest to be lowest. The perfect crystal, in a cell of 96 sites, was searched likewise. The starts had the guest both on sites and in holes, and an atom that it replaces goes to the perfect crystal. A guest beside a vacancy wasn't tried, and a large one may lie lower there. Nor was it tried on the sites of the Al2O3 or inside that, where it may lie lower. Relaxations ran to 0.015 eV/Å, looser than the program's default, on 6 k-points with a Gaussian smearing of 0.25 eV. Each energy is a single point on 31 k-points, at a smearing of 0.15 eV, with a search for lower electronic states, extrapolated to no smearing. In those the program solves a few k-points and interpolates to the rest, which isn't its default, and the search's trials take a coarser mesh. The other cells' meshes are about as dense. The other methods are such single points on r²SCAN's lowest structures, scaled to their own volume of Ru: PBEsol (510 eV, lengths × 0.9954) and RPBE (510 eV, lengths × 1.0116). Neighbours are an element's atoms up to 1.25 times as far as its nearest. A segregation energy is a form's energy less that of the guest's lowest form in the perfect crystal, so a negative one means that the interface binds it. Whether the guest would dissolve or precipitate isn't tested.", "known_errors": "In our tests on 6 cases at interfaces, twice the area moved the lowest segregation energy by 0.04 eV on average (8% of the mean size, and at most 0.11 eV), and the change in the work of separation by 0.07 eV on average (8% of the mean size, and at most 0.18 eV). Harder searches on other potentials found a form over 0.05 eV lower, in the bulk or at the interface, in none of 20 random cases, and on the faces in 4 of 20. None of those tests had a compound wire or SiO2. ", "lab_check": "Too few measurements could be compared to pass or fail our segregation energies at interfaces. Against the only one, a loosely measured enthalpy at Al's interface with Al₂O₃, r²SCAN bound the guest too weakly, by 57% of the measured size.", "clean_interface": {"method": "r²SCAN", "surface_cells_of_wire_and_partner": [3, 1], "angle_between_their_shortest_lattice_vectors_deg": 30.0, "wire_strain_percent": 0, "partner_principal_strains_percent": [-1.6, -1.6], "wire_thickness_A": 14.9, "partner_thickness_A": 9.7, "wire_atoms_in_a_full_layer": 12, "wire_atoms_added_at_the_interface": 0, "wires_outer_layers": [{"atoms": 12, "spacing_from_the_partners_first_layer_A": 1.98}], "pairs_across_the_interface": {"Ru-Al": {"shortest_A": 2.57, "within_3.2_A": {"pairs_per_nm2": 15.8, "mean_A": 2.57}}, "Ru-O": {"shortest_A": 2.3, "within_2.54_A": {"pairs_per_nm2": 15.8, "mean_A": 2.3}}}, "work_of_separation_J_m2": 1.55, "work_of_parting_one_layer_within_the_wire_J_m2": 6.49, "found_by": "learned potentials' searches over translations and the number of the wire's atoms, with the lowest forms relaxed in r²SCAN. The orientation and termination were chosen, and the interface was kept sharp.", "works_between_the_materials": "They're of this form in a slab with the oxide's far face bare, since a second interface raises them."}, "doubts": ["Some of these results are doubtful; see the notes after them."], "in_the_perfect_crystal": [{"form": "in place of Ru", "r²SCAN": {"site_without_the_guest": {"neighbours": "12 Ru at a mean 2.67 Å", "Voronoi_volume_A3": 13.5}, "guest_to_neighbours_A": {"Ru": [2.71, 2.71, 2.71, 2.71, 2.71, 2.71, 2.76, 2.76, 2.76, 2.76, 2.76, 2.77]}, "guest_Voronoi_volume_A3": 14.5, "largest_move_of_the_host_A": 0.07, "guest_Bader_charge_e": 1.58}}], "at_the_interface": [{"form": "in place of Ru, 3.0 Å from the plane", "such_places_per_nm2": 5.26, "r²SCAN": {"site_without_the_guest": {"neighbours": "12 Ru at a mean 2.66 Å", "Voronoi_volume_A3": 13.4}, "guest_to_neighbours_A": {"Ru": [2.66, 2.66, 2.66, 2.75, 2.75, 2.75, 2.75, 2.75, 2.75, 2.77, 2.77, 2.78]}, "guest_Voronoi_volume_A3": 14.5, "largest_move_of_the_host_A": 0.12, "guest_Bader_charge_e": 1.61, "segregation_energy_eV": -0.39}}, {"form": "in place of Ru, 3.0 Å from the plane", "such_places_per_nm2": 5.26, "r²SCAN": {"site_without_the_guest": {"neighbours": "12 Ru at a mean 2.65 Å", "Voronoi_volume_A3": 13.2}, "guest_to_neighbours_A": {"Ru": [2.61, 2.61, 2.62, 2.74, 2.74, 2.74, 2.75, 2.75, 2.75, 2.75, 2.75, 2.75]}, "guest_Voronoi_volume_A3": 14.1, "largest_move_of_the_host_A": 0.09, "guest_Bader_charge_e": 1.58, "segregation_energy_eV": -0.16}}, {"form": "in place of Ru, 3.0 Å from the plane", "such_places_per_nm2": 5.26, "r²SCAN": {"site_without_the_guest": {"neighbours": "12 Ru at a mean 2.65 Å", "Voronoi_volume_A3": 13.2}, "guest_to_neighbours_A": {"Ru": [2.62, 2.62, 2.62, 2.74, 2.74, 2.74, 2.75, 2.75, 2.75, 2.75, 2.75, 2.75]}, "guest_Voronoi_volume_A3": 14.1, "largest_move_of_the_host_A": 0.09, "guest_Bader_charge_e": 1.58, "segregation_energy_eV": -0.11}}], "lowest_form": {"segregation_energy_eV": {"r²SCAN": -0.39, "PBEsol": -0.34, "RPBE": -0.32}, "agreement": "The methods agree on the sign. In r²SCAN, PBEsol and RPBE the interface binds the guest. They span 0.07 eV, or 18% of the largest."}, "cohesion": {"method": "The cell is parted between its two materials by 13 Å of vacuum, with a dipole correction, and relaxed. The change in the work of separation is the guest's energy on the faces less that in its lowest form at the interface (Rice and Wang's measure), so a positive one strengthens it and a negative one embrittles it. This is ideal brittle parting, with no plasticity, and it matters only as far as the guest gathers there. r²SCAN relaxed 2 of the potential's forms on the faces. The two materials stay joined at the cell's second interface.", "lab_check": "This sort missed its lab check, of the sign of a guest's effect on adhesion. With the guest in the lowest form that counted on either face, r²SCAN (in some cases r²SCAN+rVV10) had the right sign in 12 of 13 cases where it lowers a measured adhesion, and in 6 of 11 where it raises one (3 of 11 before we found values on oxides' faces unsound, and stopped counting them). With the guest kept on the wire's face those were 9 of 13 and 9 of 11. Most of the measurements are loose, and a bare face can be far more reactive than a real one.", "with_the_guest_on_the_face_of_the_wire": {"form": "in place of Ru, 0.4 Å beyond the outermost plane of the face of Ru", "r²SCAN": {"site_without_the_guest": {"neighbours": "9 Ru at a mean 2.66 Å"}, "guest_off_that_site_A": 0.4, "guest_to_neighbours_A": {"Ru": [2.8, 2.8, 2.8, 2.8, 2.8, 2.8, 2.9, 2.9, 2.9]}, "largest_move_of_the_host_A": 0.07, "guest_Bader_charge_e": 1.51, "change_in_work_function_eV": -0.24, "segregation_energy_eV": -1.39}, "change_in_work_of_separation_eV_per_guest": {"r²SCAN": -1.0, "PBEsol": -1.17, "RPBE": -0.89}, "at_this_coverage": {"r²SCAN": {"J_m2": -0.21, "percent_of_the_clean_work": -13.6}}, "agreement": "The methods agree on the sign. In r²SCAN, PBEsol and RPBE it lowers the work of this parting, which may not be the easiest. They span 0.28 eV, or 24% of the largest."}, "with_the_guest_on_the_face_of_the_other_material": "No value is given. In this cell a guest there can trade electrons with the wire, through the second interface, which it couldn't once they were parted. "}, "structure": {"about": "The lowest form at the interface, relaxed in r²SCAN, in Å, from the guest outwards. The interface is normal to z.", "cell": [[8.113, 4.684, 0.0], [-8.113, 4.684, 0.0], [0.0, 0.0, 24.559]], "atoms": "Zr 0.00 0.00 0.00; Ru -1.49 -0.86 2.03; Ru 1.49 -0.86 2.03; Ru 0.00 1.72 2.03; Ru -2.75 0.01 -0.09; Ru -1.37 -2.39 -0.09; Ru 1.37 -2.38 -0.09; Ru -1.38 2.38 -0.09; Ru 1.38 2.38 -0.09; Ru 2.75 0.01 -0.09; Ru 0.00 1.59 -2.27; Ru 1.38 -0.80 -2.27; Ru -1.38 -0.80 -2.27; Ru -2.63 1.52 1.96; Ru 0.01 -3.04 1.96; Ru 2.63 1.52 1.96; Ru -2.70 1.56 -2.23; Ru 0.00 -3.12 -2.23; Ru 2.70 1.56 -2.23; Al 0.00 0.00 3.90; Ru 0.00 0.00 -4.35; Ru -4.07 -0.73 1.96; Ru 4.08 -0.73 1.96; O -1.47 -0.81 4.29; O 0.04 1.68 4.29; O 1.44 -0.87 4.29; Ru -4.05 2.34 -0.08; Ru 0.00 -4.68 -0.08; Ru 4.05 2.34 -0.08; Ru -4.06 -0.79 -2.24; Ru 4.06 -0.79 -2.24; Ru 1.35 -2.35 -4.38; Ru 1.36 2.35 -4.38; Ru -2.71 0.01 -4.38; Ru -1.36 2.35 -4.39; Ru 2.71 0.01 -4.39; Ru -1.35 -2.35 -4.39; O -2.60 1.47 4.27; O 0.03 -2.99 4.26; O 2.58 1.52 4.27; Ru -5.41 0.00 -0.09; Ru 5.41 0.00 -0.10; O -4.02 -0.66 4.27; O 2.58 -3.15 4.27; O 1.44 3.81 4.27; Al -1.35 -2.34 5.26; Al -1.35 2.34 5.26; Al 2.70 0.00 5.26; O 4.09 -0.65 4.27; Ru 5.45 1.52 1.96; Ru -5.45 1.53 1.96; Ru 5.40 1.56 -2.24; Ru -5.40 1.56 -2.24; Al 0.00 -4.68 3.96; Al -4.05 2.34 3.96; Al 4.05 2.34 3.96; Al -2.70 0.00 5.52; Al 1.35 -2.34 5.52; Al 1.35 2.34 5.52; Ru -4.06 2.34 -4.38; Ru 0.00 4.68 -4.38; Ru 4.06 2.34 -4.38; O -1.34 0.88 6.44; O -0.09 -1.61 6.44; O 1.44 0.73 6.44; Ru -1.35 -0.78 -6.51; Ru 0.00 1.56 -6.51; Ru 1.35 -0.78 -6.51; Ru 5.41 0.00 -4.37; Ru -5.41 0.00 -4.38; Ru 6.71 -0.79 1.96; Ru -6.71 -0.80 1.96; O 5.50 1.47 4.27; O -2.63 -1.62 6.43; O -0.09 3.09 6.43; O 2.72 -1.46 6.43; Ru -6.77 -0.78 -2.24; Ru 6.77 -0.78 -2.24; Ru -2.70 1.56 -6.51; Ru 0.00 -3.12 -6.51; Ru 2.70 1.56 -6.51; Al 0.00 0.00 7.38; Al -5.41 0.00 5.25; O -1.34 -3.81 6.42; O -2.63 3.07 6.42; O 3.97 0.75 6.42; O -4.14 0.74 6.42; Ru 1.35 3.90 -6.52; Ru 2.71 -3.12 -6.52; Ru -4.06 -0.78 -6.52; Ru 4.06 -0.78 -6.52; Al 5.41 0.00 5.52; O 6.64 -0.82 4.27; Al -1.35 -2.34 7.87; Al -1.35 2.34 7.87; Al 2.70 0.00 7.87; O -5.40 -1.47 6.42; Ru 5.41 1.56 -6.52; Ru 0.00 0.00 -8.63; Al -4.05 -2.34 7.38; Al 4.06 -2.34 7.38; O -1.27 -0.71 8.63; O 1.25 -0.74 8.63; O 0.02 1.45 8.63; Ru -2.70 0.00 -8.63; Ru 1.35 2.34 -8.63; Ru 1.35 -2.34 -8.63; Ru -1.35 -2.34 -8.67; Ru -1.35 2.34 -8.67; Ru 2.71 0.00 -8.67; O -2.81 1.60 8.63; O 0.02 -3.23 8.63; O 2.79 1.64 8.63; O -6.68 0.72 6.42; Ru 6.76 -0.78 -6.52; Al -5.41 0.00 7.87; O -4.03 -0.89 8.63; O 1.25 3.94 8.63; O 2.79 -3.05 8.63; O 4.08 -0.89 8.63; Ru -4.05 2.34 -8.64; Ru 0.00 -4.68 -8.64; Ru -4.06 -2.34 -8.64; Al 0.00 0.00 9.95; Al -2.70 0.00 9.70; Al 1.35 -2.34 9.70; Al 1.35 2.34 9.70; Ru 5.41 0.00 -8.63; Ru -5.41 0.00 -8.66; O 5.31 1.60 8.63; Ru -1.35 -0.77 -10.69; Ru 0.01 1.56 -10.69; Ru 1.35 -0.79 -10.69; O -1.39 0.73 10.79; O 0.07 -1.57 10.79; O 1.33 0.84 10.79; Al -8.11 0.00 7.38; Al -4.05 -2.34 9.95; Al -4.06 2.34 9.95; O 6.85 -0.71 8.63; Al 5.41 0.00 9.70; Ru -2.71 1.56 -10.69; Ru 0.01 -3.13 -10.69; Ru 2.71 1.57 -10.69; O -2.73 -1.50 10.79; O 0.07 3.12 10.79; O 2.67 -1.62 10.79; Ru -4.05 -0.78 -10.69; Ru 1.35 3.90 -10.69; Ru 2.71 -3.11 -10.69; Ru 4.07 -0.78 -10.69; O -3.99 0.77 10.79; O 1.33 -3.84 10.79; O 2.67 3.07 10.79; O 4.13 0.77 10.79; Al -1.35 -2.34 11.41; Al -1.35 2.34 11.41; Al 2.71 0.00 11.41; Ru 5.40 1.56 -10.69; O 5.38 -1.50 10.79; Al -5.41 0.00 11.41; Ru 6.76 -0.77 -10.69; O 6.72 0.73 10.79; Al -8.11 0.00 9.95"}, "notes_on_the_results": {"doubts": ["Some forms at the interface were set aside, since their host stayed below the clean cell's energy without the guest. So that cell isn't its own lowest form.", "A form at the interface that relaxed about 1.2 eV lower isn't counted, since in it the host took a lower form of its own, whose gain isn't in that figure."]}, "run_times": ["relaxations with the learned potential PET-MAD, which propose the guest's sites, 3 runs (96 to 164 atoms): 101 to 263 s each on 16 vCPUs (AMD EPYC, Intel Xeon).", "r²SCAN relaxation, 11 runs (96 to 164 atoms): 108 to 1,364 s each on 8 vCPUs (AMD EPYC, AMD EPYC 9755, Intel Xeon).", "r²SCAN single point, with a search for lower electronic states, in the DFT code, 6 runs (96 to 164 atoms): 428 to 1,682 s each on 16 vCPUs (AMD EPYC, Intel Xeon).", "PBEsol stresses of the perfect crystal, for its lattice, in the DFT code (2 atoms): 13 s on 16 vCPUs (AMD EPYC).", "PBEsol single point, with a search for lower electronic states, in the DFT code, 2 runs (96 atoms): 361 to 1,572 s each on 8 vCPUs (AMD EPYC, Intel Xeon).", "RPBE stresses of the perfect crystal, for its lattice, in the DFT code (2 atoms): 13 s on 16 vCPUs (AMD EPYC).", "RPBE single point, with a search for lower electronic states, in the DFT code, 2 runs (96 atoms): 391 to 542 s each on 8 vCPUs (AMD EPYC).", "PBEsol single point, with a search for lower electronic states, in the DFT code (164 atoms): 588 s on 16 vCPUs (AMD EPYC).", "PBEsol single point, with a search for lower electronic states, in the DFT code, 2 runs (164 atoms): 27 to 37 s each on one H200.", "RPBE single point, with a search for lower electronic states, in the DFT code (164 atoms): 609 s on 16 vCPUs (Intel Xeon).", "RPBE single point, with a search for lower electronic states, in the DFT code, 2 runs (164 atoms): 28 to 42 s each on one H200.", "r²SCAN relaxation (164 atoms): 19 s on one H200.", "r²SCAN relaxation, 3 runs (164 atoms): 373 to 637 s each on 16 vCPUs (AMD EPYC, AMD EPYC 9755, Intel Xeon).", "r²SCAN single point, with a search for lower electronic states, in the DFT code (164 atoms): 70 s on one H200.", "r²SCAN single point, with a search for lower electronic states, in the DFT code, in which at least one calculation stopped for want of memory, 2 runs: 147 to 551 s each on 16 vCPUs (AMD EPYC, Intel Xeon).", "r²SCAN single point, with a search for lower electronic states, in the DFT code, 2 runs (164 atoms): 1,327 to 1,759 s each on 32 vCPUs (AMD EPYC, Intel Xeon).", "PBEsol single point, with a search for lower electronic states, in the DFT code, 2 runs (164 atoms): 53 to 55 s each on one H100.", "RPBE single point, with a search for lower electronic states, in the DFT code, 2 runs (164 atoms): 49 to 59 s each on one H100."]}